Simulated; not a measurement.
{"formula": "LaMg12", "space_group": "I4/mmm", "property": "orbital make-up of the electronic states", "method": {"name": "r²SCAN, with Löwdin's projections of the states", "program": "our DFT code", "known_error": "In our tests on 61 crystals, our DFT code and VASP agreed within 0.05 eV on a centre and 1 point on a share nine times in ten, but another choice of orbitals often changes a share by 10 to 60% of itself, and typically moves a centre by 0.1 eV, or by 0.3 for an early metal's d and 0.7 for a metal's p."}, "notes": ["Our DFT code projects the states on free atoms' orbitals, made orthogonal by Löwdin's method, and our own script averages over energy, so counts and shares are approximate.", "A shell's centre is the mean energy of the middle 80% of its filled states, over all its element's atoms, and its marks are the means around their 10% and 90% points. Its count includes its share of the bonds, so a formally empty shell has one too.", "Energies are from the Fermi level, and states are counted down to −12 eV, or −17 for La 5d. A shell may have gaps between its marks, so its centre is a mean and needn't be a level. Weight in a distant band can pull a mark far out, and the centre too.", "Densities of states are of both spins, and are converged to about 5%, except beside narrow peaks and in dips. Those at the Fermi level are averaged over about 0.1 eV, so beside a steep edge they take in its tail.", "The d shell of La is wide enough to take in part of the neighbours' states, so its weight in the filled states and at the Fermi level can be too high.", "The f shell of La is empty in the free atom, so its count is mixed in from other states, and its weight in the filled states and at the Fermi level depends much on the projection."], "caution": "Some of these results are doubtful; see the notes after them.", "structure": {"cell": {"a": 10.319, "c": 5.909}, "sites": [["La", "2a", 0, 0, 0], ["Mg", "8f", 0.25, 0.25, 0.25], ["Mg", "8i", 0.3525, 0, 0], ["Mg", "8j", 0.2854, 0.5, 0]], "relaxed_in": "r²SCAN", "starting_structure": "a calculated one from the Materials Project"}, "values": {"filled_shells": {"La 5d": {"electrons_per_atom": 3.2, "centre_eV": -1.2, "lower_mark_eV": -3.3, "upper_mark_eV": -0.2}, "La 4f": {"electrons_per_atom": 0.1, "centre_eV": -0.89, "lower_mark_eV": -2.5, "upper_mark_eV": -0.1}}, "states_at_the_fermi_level_per_eV_per_atom": 0.37, "mean_states_per_eV_per_atom_in_ranges_from_the_fermi_level": {"−1.5 to 0 eV": 0.49, "−0.3 to 0 eV": 0.4, "0 to 0.3 eV": 0.37, "0 to 1.5 eV": 0.52}, "shares_at_the_fermi_level_percent": {"La 5d": 24, "La 4f": 2, "the rest": 75}, "states_at_the_fermi_level_per_eV_per_atom_of_its_element": {"La 5d": 1.14, "La 4f": 0.082}}, "ground_state": {"method": "r²SCAN", "program": "our DFT code", "energy_above_hull_meV_per_atom": 0, "magnetic_order": "none"}, "notes_on_the_results": {"notes": ["Within 1.5 eV of the Fermi level the density of states, per eV and atom and averaged over about 0.1 eV, is highest (1.09) at the upper end of that range. Within 1.5 eV of the Fermi level it is lowest (0.32) at +0.50 eV.", "The rest of the states lies in shells that aren't named, such as most elements' outer s, or in no orbital, as between the atoms. At the Fermi level it is so large that the named shells are a poor description. Most metals' empty p shells aren't projected on, so their neighbours' counts and shares take in part of that weight."]}, "run_times": {"this_property": ["Our DFT code, r²SCAN single point with density of states (13 atoms, 7×7×7 k-mesh, 13×13×13 k-mesh for the density of states): 29 s on 16 vCPUs (AMD EPYC)."]}}